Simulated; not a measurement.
{"formula": "LiAc3Fe2O9", "space_group": "P-3m1", "property": "Bader charges", "method": {"name": "r²SCAN+U (U = 2.5 eV on Fe), with Bader's analysis of the density", "program": "our DFT code", "known_error": "In our tests on over 100 crystals, our DFT code's and VASP's mean charges of an element differed by 0.01 e in the median, and by about 0.3 e at most, in perchlorates, where our DFT code's match a calculation with all the electrons."}, "notes": ["A Bader charge is not an oxidation state: in a salt it's usually smaller, and in an alloy it also counts how the atoms share the space.", "Our own script averages the atoms' charges, and gives any maximum of the density on a bond between two like atoms of a non-metal or metalloid to those atoms.", "Electrons between the atoms, as in an electride, count as an atom's unless the density has a maximum there.", "The values leave out spin–orbit coupling.", "The remaining notes are on the crystal's structure and ground state.", "r²SCAN+U can choose the wrong magnetic order, or give one to a crystal that really has none."], "caution": "The crystal's structure or ground state is in some doubt; see the notes after the results.", "values": {"mean_charges_e": {"Li": 0.9, "Fe": 1.91, "Ac": 2.3, "O": -1.29}, "mean_basin_volumes_Å3": {"Li": 2.7, "Fe": 6.6, "Ac": 19.7, "O": 11.9}}, "structure": {"cell": {"a": 5.551, "c": 6.812}, "sites": [["Li", "1a", 0, 0, 0], ["Fe", "2d", "1/3", "2/3", 0.329], ["Ac", "1b", 0, 0, 0.5], ["Ac", "2d", "1/3", "2/3", 0.844], ["O", "3f", 0.5, 0, 0.5], ["O", "6i", 0.1718, 0.8282, 0.1754]], "relaxed_in": "r²SCAN+U (U = 2.5 eV on Fe)", "starting_structure": "a calculated one from the Alexandria database"}, "ground_state": {"method": "r²SCAN+U", "program": "our DFT code", "energy_above_hull_meV_per_atom": 29, "magnetic_order": "ferromagnetic"}, "notes_on_the_results": {"notes": ["The remaining notes are on the crystal's structure and ground state.", "The Fe ions lie on a symmetry axis and, by a rough count from the net moment, may have their d level partly filled, and no run started from a Jahn–Teller distortion that alternates from ion to ion. So r²SCAN+U could have missed a gap that needs such a distortion, or an order of the orbitals or charges.", "The crystal comes out as a metal with its U, which suits insulators: a U favours moments, and an order of charges or orbitals that would open a gap can be missed."]}, "run_times": {"this_property": ["Our DFT code, r²SCAN+U single point with Bader charges (15 atoms, 486 k-points, spin-polarised): 62 s on 16 vCPUs (Intel Xeon)."]}}